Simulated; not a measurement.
{"formula": "Na2Cu2Si4O11·2H2O", "space_group": "P-1", "property": "phonon spectrum", "method": {"name": "harmonic phonons by finite displacements in r²SCAN", "program": "Our DFT code for the forces and phonopy 4.13 for the interpolation, with our own scripts for the force constants and sums", "known_error": "In our tests of r²SCAN, 11 of 136 crystals with a measured structure had an imaginary mode, and in 7 crystals whose lowest mode was at 20i to 73i cm⁻¹, VASP's lay within 9 cm⁻¹ of it."}, "notes": ["The force constants are from frozen waves at 8 distinct wavevectors, on a superlattice that is at least 10 Å across.", "The LO–TO splitting is from Born charges and ε∞ found by perturbation theory in our DFT code with PBEsol+U, on the crystal as relaxed in PBEsol+U, with a U of 7 eV on Cu, so the longitudinal modes and the highest frequency are less sure than the rest.", "The optical frequencies at Γ are without the shift of the longitudinal modes.", "The zone's boundary is listed only where a wave doubles the cell.", "The dispersion's lines are in the reciprocal axes of the conventional cell, and run from Γ up to the wave that doubles the primitive cell. A point with * is interpolated, which is least sure for the lowest branches, and can make a real mode imaginary. At ζ = 0 the longitudinal modes have their shift for that direction.", "A negative frequency is an imaginary one.", "Wavevectors q are in the reciprocal axes of the conventional cell.", "The remaining notes are on the crystal's structure and ground state.", "r²SCAN can choose the wrong magnetic order, or give one to a crystal that really has none."], "caution": "Some of these results are doubtful; see the notes after them.", "structure": {"cell": {"a": 5.213, "b": 6.387, "c": 8.583, "alpha": 101.34, "beta": 94.08, "gamma": 102.82}, "sites": [["Na", "2i", 0.1418, 0.6375, 0.2992], ["Cu", "2i", 0.2976, 0.1145, 0.5707], ["H", "2i", 0.3422, 0.7511, 0.0031], ["H", "2i", 0.4139, 0.2878, 0.9074], ["Si", "2i", 0.0342, 0.1185, 0.1877], ["Si", "2i", 0.3846, 0.6625, 0.6678], ["O", "1a", 0, 0, 0], ["O", "2i", 0.01, 0.0487, 0.6962], ["O", "2i", 0.1813, 0.7274, 0.8006], ["O", "2i", 0.2643, 0.4103, 0.5864], ["O", "2i", 0.325, 0.2923, 0.2273], ["O", "2i", 0.3918, 0.8285, 0.5456], ["O", "2i", 0.4134, 0.7376, 0.1077]], "relaxed_in": "r²SCAN", "starting_structure": "a measured one from the Crystallography Open Database"}, "values": {"has_imaginary_modes": true, "most_imaginary_frequency_cm-1": -90, "most_imaginary_at": "Γ", "highest_frequency_cm-1": 3821, "optical_frequencies_at_gamma_cm-1": [-90, 77, 83, 94, 103, 114, 124, 133, 141, 141, 150, 153, 169, 179, 189, 197, 203, 207, 214, 215, 238, 242, 250, 256, 259, 282, 292, 297, 314, 328, 343, 353, 357, 366, 369, 383, 393, 416, 430, 436, 447, 450, 484, 491, 506, 520, 536, 553, 558, 613, 641, 664, 717, 734, 738, 889, 926, 946, 952, 980, 1010, 1028, 1053, 1053, 1087, 1154, 1646, 1651, 3556, 3562, 3815, 3818], "highest_longitudinal_frequency_at_gamma_cm-1": 3821, "frequencies_at_zone_boundary_cm-1": {"q = (1/2, 1/2, 0)": [-76, 69, 83, 84, 97, 107, 127, 128, 134, 134, 141, 153, 162, 163, 174, 178, 182, 188, 196, 207, 232, 233, 239, 245, 263, 266, 272, 272, 273, 284, 310, 312, 315, 320, 330, 338, 346, 382, 392, 409, 411, 427, 429, 456, 460, 463, 494, 518, 519, 550, 559, 569, 605, 631, 686, 687, 700, 749, 889, 925, 976, 999, 1009, 1028, 1040, 1048, 1068, 1071, 1156, 1650, 1654, 3552, 3563, 3816, 3820], "q = (0, 1/2, 1/2)": [-32, 47, 72, 82, 87, 96, 111, 112, 126, 128, 144, 147, 149, 156, 157, 167, 171, 194, 196, 206, 211, 219, 226, 235, 244, 248, 261, 268, 282, 283, 303, 311, 314, 321, 345, 348, 367, 380, 397, 401, 409, 412, 438, 446, 462, 476, 477, 521, 530, 542, 558, 573, 605, 638, 685, 716, 736, 738, 899, 922, 946, 951, 1008, 1023, 1043, 1046, 1082, 1097, 1175, 1647, 1650, 3557, 3563, 3815, 3818], "q = (0, 0, 1/2)": [-14, 29, 58, 63, 76, 93, 103, 110, 116, 127, 129, 140, 144, 150, 161, 165, 174, 179, 191, 197, 201, 210, 226, 229, 242, 244, 251, 266, 288, 304, 306, 315, 331, 337, 344, 366, 373, 379, 382, 388, 406, 426, 446, 448, 458, 486, 498, 513, 526, 550, 552, 565, 613, 644, 667, 715, 737, 739, 907, 921, 949, 950, 1004, 1006, 1049, 1052, 1070, 1092, 1186, 1646, 1660, 3556, 3579, 3815, 3818], "q = (1/2, 0, 1/2)": [20, 45, 58, 71, 88, 97, 101, 123, 133, 137, 140, 157, 159, 161, 166, 179, 179, 188, 206, 210, 211, 238, 250, 253, 255, 260, 269, 277, 277, 294, 300, 313, 315, 327, 348, 352, 364, 366, 394, 401, 419, 427, 438, 442, 462, 463, 480, 526, 528, 548, 572, 574, 603, 625, 681, 683, 697, 750, 889, 938, 970, 993, 1003, 1033, 1040, 1042, 1050, 1074, 1164, 1647, 1660, 3557, 3559, 3815, 3820], "q = (1/2, 1/2, 1/2)": [24, 66, 89, 92, 105, 110, 112, 124, 137, 138, 143, 154, 156, 158, 175, 184, 188, 199, 207, 214, 215, 225, 229, 239, 259, 260, 270, 270, 280, 289, 297, 300, 326, 330, 330, 337, 346, 375, 401, 405, 418, 422, 441, 457, 460, 479, 481, 498, 516, 548, 563, 582, 604, 627, 687, 688, 695, 754, 888, 929, 976, 1004, 1006, 1016, 1041, 1049, 1066, 1074, 1160, 1651, 1654, 3552, 3564, 3816, 3820], "q = (0, 1/2, 0)": [42, 72, 78, 89, 98, 99, 104, 105, 122, 128, 131, 145, 148, 151, 167, 167, 174, 188, 194, 198, 210, 217, 228, 235, 247, 249, 257, 269, 280, 284, 302, 302, 317, 324, 333, 357, 367, 388, 394, 396, 421, 427, 434, 451, 452, 471, 483, 519, 535, 538, 562, 577, 603, 631, 682, 716, 738, 738, 894, 925, 947, 953, 996, 1025, 1039, 1066, 1072, 1126, 1154, 1647, 1649, 3555, 3561, 3815, 3818], "q = (1/2, 0, 0)": [67, 72, 88, 90, 96, 101, 102, 112, 123, 135, 137, 147, 153, 159, 161, 162, 185, 194, 198, 200, 204, 238, 247, 251, 255, 262, 262, 278, 282, 291, 305, 322, 328, 330, 349, 349, 353, 372, 375, 407, 428, 433, 439, 456, 458, 466, 466, 526, 543, 550, 558, 566, 606, 626, 678, 685, 697, 751, 887, 937, 978, 986, 996, 1032, 1032, 1046, 1064, 1081, 1156, 1647, 1659, 3557, 3558, 3816, 3820]}, "dispersion_cm-1": {"(ζ, 0, 0)": {"ζ = 0": [0, 0, 0, 43, 83, 92, 94, 104, 114, 124, 133, 141, 145, 150, 154, 169, 184, 189, 198, 203, 207, 215, 216, 238, 242, 250, 256, 261, 284, 292, 302, 314, 329, 343, 353, 357, 369, 372, 383, 393, 416, 430, 438, 450, 456, 491, 501, 520, 521, 536, 555, 579, 613, 641, 664, 717, 734, 738, 890, 926, 952, 979, 987, 1010, 1052, 1053, 1083, 1087, 1155, 1646, 1653, 3556, 3565, 3815, 3820], "ζ = 1/4*": [46, 59, 65, 82, 88, 96, 105, 116, 125, 129, 139, 146, 149, 154, 165, 174, 180, 189, 194, 204, 210, 217, 235, 239, 247, 256, 260, 264, 278, 286, 294, 310, 328, 334, 349, 359, 360, 382, 385, 403, 421, 432, 434, 451, 456, 482, 496, 520, 526, 538, 561, 573, 620, 623, 664, 698, 718, 754, 889, 932, 965, 982, 994, 1015, 1045, 1054, 1070, 1085, 1155, 1646, 1656, 3556, 3562, 3815, 3820], "ζ = 1/2": [67, 72, 88, 90, 96, 101, 102, 112, 123, 135, 137, 147, 153, 159, 161, 162, 185, 194, 198, 200, 204, 238, 247, 251, 255, 262, 262, 278, 282, 291, 305, 322, 328, 330, 349, 349, 353, 372, 375, 407, 428, 433, 439, 456, 458, 466, 466, 526, 543, 550, 558, 566, 606, 626, 678, 685, 697, 751, 887, 937, 978, 986, 996, 1032, 1032, 1046, 1064, 1081, 1156, 1647, 1659, 3557, 3558, 3816, 3820]}, "(0, ζ, 0)": {"ζ = 0": [0, 0, 0, 35, 83, 91, 94, 103, 124, 126, 133, 141, 142, 150, 153, 169, 184, 189, 203, 204, 207, 215, 223, 238, 242, 256, 256, 259, 287, 292, 303, 314, 329, 343, 353, 357, 366, 369, 383, 407, 416, 431, 441, 450, 455, 491, 491, 514, 520, 536, 553, 564, 613, 641, 666, 717, 734, 738, 891, 926, 948, 952, 993, 1010, 1052, 1053, 1087, 1124, 1156, 1646, 1651, 3556, 3562, 3815, 3818], "ζ = 1/4*": [29, 48, 56, 77, 90, 100, 102, 114, 118, 125, 128, 134, 149, 152, 157, 169, 177, 182, 195, 200, 206, 221, 228, 236, 244, 251, 259, 267, 278, 292, 305, 312, 324, 334, 340, 356, 365, 380, 388, 401, 414, 431, 438, 455, 459, 469, 486, 516, 534, 536, 557, 569, 609, 636, 675, 717, 736, 738, 892, 926, 947, 953, 994, 1016, 1045, 1063, 1078, 1125, 1155, 1646, 1650, 3555, 3561, 3815, 3818], "ζ = 1/2": [42, 72, 78, 89, 98, 99, 104, 105, 122, 128, 131, 145, 148, 151, 167, 167, 174, 188, 194, 198, 210, 217, 228, 235, 247, 249, 257, 269, 280, 284, 302, 302, 317, 324, 333, 357, 367, 388, 394, 396, 421, 427, 434, 451, 452, 471, 483, 519, 535, 538, 562, 577, 603, 631, 682, 716, 738, 738, 894, 925, 947, 953, 996, 1025, 1039, 1066, 1072, 1126, 1154, 1647, 1649, 3555, 3561, 3815, 3818]}, "(0, 0, ζ)": {"ζ = 0": [-61, 0, 0, 0, 80, 83, 94, 103, 117, 124, 133, 141, 144, 150, 155, 169, 179, 189, 203, 205, 207, 215, 216, 238, 242, 253, 256, 263, 288, 292, 298, 314, 328, 349, 353, 357, 366, 369, 383, 393, 416, 431, 437, 450, 454, 491, 491, 520, 534, 536, 553, 566, 613, 641, 668, 717, 737, 738, 901, 926, 948, 952, 995, 1010, 1048, 1053, 1076, 1087, 1183, 1646, 1659, 3556, 3584, 3815, 3818], "ζ = 1/4*": [-45, 22, 35, 53, 76, 86, 95, 107, 113, 129, 139, 139, 143, 149, 154, 170, 179, 186, 190, 199, 203, 216, 223, 235, 241, 250, 252, 264, 286, 299, 304, 311, 330, 342, 350, 362, 366, 375, 385, 390, 411, 428, 440, 450, 456, 488, 495, 518, 526, 546, 552, 565, 613, 643, 668, 716, 737, 738, 903, 924, 948, 951, 998, 1009, 1049, 1052, 1072, 1090, 1184, 1646, 1659, 3556, 3582, 3815, 3818], "ζ = 1/2": [-14, 29, 58, 63, 76, 93, 103, 110, 116, 127, 129, 140, 144, 150, 161, 165, 174, 179, 191, 197, 201, 210, 226, 229, 242, 244, 251, 266, 288, 304, 306, 315, 331, 337, 344, 366, 373, 379, 382, 388, 406, 426, 446, 448, 458, 486, 498, 513, 526, 550, 552, 565, 613, 644, 667, 715, 737, 739, 907, 921, 949, 950, 1004, 1006, 1049, 1052, 1070, 1092, 1186, 1646, 1660, 3556, 3579, 3815, 3818]}}, "density_of_states": {"bin_width_cm-1": 200, "percent_of_modes": [25, 27, 17, 8, 6, 9, 0, 0, 3, 0, 0, 0, 0, 0, 0, 0, 0, 3, 0, 3], "percent_imaginary": 0.7}, "mean_frequency_cm-1": null, "zero_point_energy_meV_per_atom": null, "vibrational_entropy_J_per_K_mol_atoms": null, "isochoric_heat_capacity_J_per_K_mol_atoms": null}, "ground_state": {"method": "r²SCAN", "program": "our DFT code", "energy_above_hull_meV_per_atom": 18, "magnetic_order": "antiferromagnetic"}, "notes_on_the_results": {"notes": ["There are imaginary modes at 4 of the 8 wavevectors that were calculated. The lowest calculated mode is 90i cm⁻¹ at Γ. It has 52% of its kinetic energy on H and 39% on O. H moves furthest. So the crystal would distort at 0 K, unless zero-point motion prevents it. Heat can make such a structure stable, which harmonic phonons can't show.", "The sums over the modes don't count as values, since they need every mode to be real. With every imaginary mode, which is 0.7% of all, taken as a real one of the same size, the sums over the zone give a mean frequency of 638 cm⁻¹, a zero-point energy of 118.6 meV per atom, and at 298 K an entropy of 17.1 and a heat capacity of 16.1 J/(K·mol of atoms). The lowest gap in the spectrum runs from 582 to 602 cm⁻¹.", "The forces are those of its calculated antiferromagnetic order at 0 K.", "The remaining notes are on the crystal's structure and ground state.", "Without a U, the gap in r²SCAN of a compound with moments on an open d shell can be several times too narrow."]}, "run_times": {"this_property": ["Our DFT code, r²SCAN single point, 356 runs (spin-polarised): from 32 s (50 atoms, 48 k-points) to 2.6 min (100 atoms, 24 k-points) on 16 vCPUs (AMD EPYC), summing to 8.6 h.", "Our DFT code, PBEsol+U single point, 3 runs (50 atoms, spin-polarised): from 13 s (20 k-points) to 34 s (84 k-points) on 16 vCPUs (AMD EPYC), summing to 66 s.", "Our DFT code, PBEsol+U search for the lowest filling of the orbitals (50 atoms, 6 k-points, spin-polarised, light settings): 32 s on 4 vCPUs (AMD EPYC).", "Our DFT code, PBEsol+U relaxation (50 atoms, 20 k-points, spin-polarised, 8 steps): 33 s on 16 vCPUs (AMD EPYC).", "Our DFT code, PBEsol+U single point with band energies, 2 runs (50 atoms, 84 k-points, spin-polarised): 59 s (bands at 47 k-points) and 86 s (bands at 111 k-points) on 16 vCPUs (AMD EPYC).", "Our DFT code, PBEsol+U DFPT permittivity and Born charges with their ground state (50 atoms, 30 k-points, further k-points of its own for the field's response, spin-polarised): 92 s on 16 vCPUs (AMD EPYC).", "phonopy, phonon spectrum and thermal properties from given force constants (25 atoms): 15 s on 4 vCPUs (AMD EPYC).", "phonopy, phonon density of states from given force constants (25 atoms): 6 s on 4 vCPUs (AMD EPYC).", "phonopy, phonon dispersion from given force constants (25 atoms): 2 s on 4 vCPUs (AMD EPYC).", "Together these used 139 vCPU-hours."]}}